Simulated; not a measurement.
{"formula": "CsLa2AgSe4", "space_group": "Cmcm", "property": "Bader charges", "method": {"name": "r²SCAN+rVV10, with Bader's analysis of the density", "program": "our DFT code", "known_error": "In our tests on over 100 crystals, our DFT code's and VASP's mean charges of an element differed by 0.01 e in the median, and by about 0.3 e at most, in perchlorates, where our DFT code's match a calculation with all the electrons."}, "notes": ["Sites are numbered by element in the order of the structure's list, and are given only where an element's atoms differ by 0.05 e or more.", "A Bader charge is not an oxidation state: in a salt it's usually smaller, and in an alloy it also counts how the atoms share the space.", "Our own script averages the atoms' charges, and gives any maximum of the density on a bond between two like atoms of a non-metal or metalloid to those atoms.", "The remaining notes are on the crystal's structure and ground state.", "r²SCAN+rVV10 puts Cu's and Ag's filled d levels too high, so such a compound's gap is typically 0.6 to 1.1 eV too narrow, and can close."], "structure": {"cell": {"a": 4.409, "b": 14.926, "c": 15.13}, "sites": [["Cs", "4c", 0, 0.1133, 0.25], ["Ag", "4c", 0, 0.8375, 0.25], ["La", "8f", 0, 0.3674, 0.0633], ["Se", "4a", 0, 0, 0], ["Se", "4c", 0, 0.4338, 0.25], ["Se", "8f", 0, 0.2612, 0.6048]], "relaxed_in": "r²SCAN+rVV10", "starting_structure": "a calculated one, made by putting other elements into a structure from the Materials Project or the Crystallography Open Database and relaxing it with the learned potential PET-OMat"}, "values": {"mean_charges_e": {"Cs": 0.78, "Ag": 0.18, "La": 1.85, "Se": -1.17}, "charges_of_unlike_sites_e": {"Se1": -1.32, "Se2": -1.03, "Se3": -1.16}, "mean_basin_volumes_Å3": {"Cs": 36.2, "Ag": 21.6, "La": 22.5, "Se": 36.5}}, "ground_state": {"method": "r²SCAN+rVV10", "program": "our DFT code", "energy_above_hull_meV_per_atom": 0, "magnetic_order": "none"}, "run_times": {"this_property": ["Our DFT code, r²SCAN+rVV10 single point with Bader charges (16 atoms, 80 k-points): 38 s on 16 vCPUs (Intel Xeon)."]}}